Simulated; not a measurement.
{"formula": "Ru2Rh4Pd", "space_group": "R-3m", "property": "Bader charges", "method": {"name": "r²SCAN, with Bader's analysis of the density", "program": "our DFT code", "known_error": "In our tests on over 100 crystals, our DFT code's and VASP's mean charges of an element differed by 0.01 e in the median, and by about 0.3 e at most, in perchlorates, where our DFT code's match a calculation with all the electrons."}, "notes": ["A Bader charge is not an oxidation state: in a salt it's usually smaller, and in an alloy it also counts how the atoms share the space.", "Our own script averages the atoms' charges, and gives any maximum of the density on a bond between two like atoms of a non-metal or metalloid to those atoms.", "Electrons between the atoms, as in an electride, count as an atom's unless the density has a maximum there."], "values": {"mean_charges_e": {"Ru": 0.16, "Rh": -0.06, "Pd": -0.08}, "mean_basin_volumes_Å3": {"Ru": 13.3, "Rh": 13.9, "Pd": 14.4}}, "structure": {"cell": {"a": 2.691, "c": 46.276}, "sites": [["Ru", "6c", 0, 0, 0.4289], ["Rh", "6c", 0, 0, 0.1422], ["Rh", "6c", 0, 0, 0.2836], ["Pd", "3a", 0, 0, 0]], "relaxed_in": "r²SCAN", "starting_structure": "a calculated one from the Alexandria database"}, "ground_state": {"method": "r²SCAN", "program": "our DFT code", "energy_above_hull_meV_per_atom": 28, "magnetic_order": "none"}, "run_times": {"this_property": ["Our DFT code, r²SCAN single point with Bader charges (7 atoms, 1,323 k-points): 23 s on 4 vCPUs (AMD EPYC)."]}}